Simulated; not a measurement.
{"formula": "SrSi7P10", "space_group": "P1", "property": "point defect", "of": {"defect": "Si on P's site", "site": ["P", "1a", 0.9161, 0.6389, 0.1644]}, "method": {"name": "r²SCAN supercell at one k-point, searched from several starting structures in PBEsol, corrected for its size, and set against HSE06's band edges", "program": "VASP 6.6.1, with our DFT code for the band edges and the permittivity, and pydefect 0.10.1 for the correction", "known_error": "This sort of defect wasn't checked systematically, but donors' levels deeper than 0.1 eV were 0.4 eV from measured ones on average, and anion vacancies' 0.6 eV; formation energies were 0.5 eV off for Schottky and Frenkel pairs, nearly all in halides, and a like calculation of neutral oxygen vacancies was 0.8 eV off."}, "notes": ["Only the nearest neighbours are listed, so longer bonds may be left out."], "structure": {"cell": {"a": 6.185, "b": 8.095, "c": 8.193, "alpha": 106.77, "beta": 99.14, "gamma": 105.19}, "sites": [["Sr", "1a", -0.0001, 0.0031, 0.0009], ["Si", "1a", 0.0431, 0.8233, 0.4481], ["Si", "1a", 0.2342, 0.5837, 0.0865], ["Si", "1a", 0.4197, 0.2963, 0.7406], ["Si", "1a", 0.4875, 0.6384, 0.5226], ["Si", "1a", 0.5702, 0.0096, 0.363], ["Si", "1a", 0.6662, 0.3803, 0.1713], ["Si", "1a", 0.9501, 0.4617, 0.6196], ["P", "1a", 0.1027, 0.3513, 0.8182], ["P", "1a", 0.2136, 0.7252, 0.6468], ["P", "1a", 0.28, 0.092, 0.4569], ["P", "1a", 0.3508, 0.4269, 0.2509], ["P", "1a", 0.443, 0.8462, 0.081], ["P", "1a", 0.5452, 0.1608, 0.9139], ["P", "1a", 0.6722, 0.5546, 0.7285], ["P", "1a", 0.7579, 0.9046, 0.5586], ["P", "1a", 0.8392, 0.2518, 0.3473], ["P", "1a", 0.9161, 0.6389, 0.1644]], "relaxed_in": "r²SCAN", "starting_structure": "a calculated one from the Open Quantum Materials Database"}, "values": {"host_band_gap_eV": 1.36, "stable_charges": [1, -1], "transition_levels": [{"charges": "+1/-1", "above_valence_band_eV": 0.98, "below_conduction_band_eV": 0.38}], "formation_energy_with_fermi_level_at_valence_band_top_eV": {"+1": 0.33, "0": 1.49, "-1": 2.29}, "formation_energy_with_fermi_level_in_mid_gap_eV": 1.01, "growth_for_these_energies": {"favours_the_defect": "most", "chemical_potentials_from_elements_at_0_K_eV": {"Si": -0.16, "P": -0.2}, "in_equilibrium_with": ["solid SiP from the Materials Project", "solid Sr₃Si₈P₁₄ (structure by analogy)"]}, "opposite_growth": {"chemical_potentials_from_elements_at_0_K_eV": {"Si": -0.31, "P": -0.08}, "in_equilibrium_with": ["solid SiP₂ from the Materials Project", "solid Sr₃Si₈P₁₄ (structure by analogy)"], "adds_to_formation_energy_eV": 0.28}, "capture_of_a_carrier": {"charge_before": -1, "captures": "hole", "zero_phonon_line_eV": 0.81, "relaxation_energy_eV": 0.33, "mean_phonon_energy_meV": 25, "huang_rhys_factor": null, "classical_barrier_to_nonradiative_capture_eV": 0.17, "emission_peak_if_radiative_eV": 0.48, "emission_width_at_300_K_eV": 0.32}}, "ground_state": {"method": "r²SCAN", "program": "our DFT code", "energy_above_hull_meV_per_atom": 0, "magnetic_order": "none"}, "notes_on_the_results": {"notes": ["Charges from +1 to −1 were calculated, in a supercell of 54 atoms whose images lie 9.5 Å apart. There, at one mean-value k-point, away from Γ, VASP relaxed ten defect structures with PBEsol, and then, with r²SCAN, the best at each charge that the defect held. A relaxation stops, often at its first step in the second functional, once it is predicted to gain under 4 meV more in the first or 8 meV in the second, and that gain is counted. One that runs out of steps may have up to 50 meV left. The size correction (after Kumagai and Oba) uses a static permittivity of 14.8 to 19.0 by axis. Of three sites it is on the one that is lowest at a charge of −1, by 0.15 and 0.58 eV in PBEsol. Its other charges were started only there, and on another site its levels may differ. Of the ten sites that P has, only three were calculated.", "Aligned by the mean electrostatic potential, HSE06's valence-band top lies 0.28 eV below r²SCAN's, and its conduction-band bottom 0.08 eV above r²SCAN's, whose gap is 1.00 eV with the supercell's settings. Unless it is said below, a deep level stays put while those edges move, so its depth changes by that edge's shift.", "The level (+1/−1) takes more than one electron at once (negative U), and there the charge 0 lies 0.17 eV higher.", "At a charge of −1, it has 3 Si at 2.30 to 2.33 Å, where P had 3 Si at 2.25 to 2.27 Å. At a charge of +1, it has 3 Si at 2.32 to 2.46 Å and 1 P at 2.42 Å, where P had 3 Si at 2.25 to 2.27 Å, and lies 0.4 Å off the site, and one P atom has moved 1.1 Å towards the defect's site.", "At a charge of −1 the defect can capture a hole from the valence-band top, which frees 0.81 eV. The atoms then move, by 6.8 amu^½ Å in mass-weighted distance, and give 0.33 eV to phonons, so the emission peaks at 0.48 eV. Of that relaxation, 0.06 eV is the correction for the cell's size, mostly for the ions' polarisation beyond it. The motion and its forces are only those within the cell. By the forces that set off that motion, the phonons' mean energy is 25 meV, and so the Huang–Rhys factor is 13. That makes the band 0.21 eV wide at half its height in the cold, and 0.32 eV at 300 K. The two states' parabolas cross 0.17 eV up, which is the classical barrier to capture without light. Any error in HSE06's gap passes into these energies. This capture is at the level (0/−1), 0.81 eV above the valence-band top and 0.56 eV below the conduction-band bottom. That isn't among the levels above, since the state at a charge of 0 misses being stable by 0.17 eV where it comes nearest. In that state, with one unpaired electron and 54% of the atoms' spin on one Si and one P, it has 3 Si at 2.32 to 2.40 Å and 1 P at 2.74 Å, where P had 3 Si at 2.25 to 2.27 Å, and lies 0.3 Å off the site, and one P atom has moved 0.8 Å towards the defect's site. Stiff modes rule the phonons' mean energy, and far softer ones the atoms' motion, so that Huang–Rhys factor can't be trusted. In our tests in GaN, this method's emission peaks were 0.15 to 0.9 eV too low.", "The remaining notes are on the crystal's structure and ground state.", "At its size, the gap in r²SCAN is typically 20 to 40% too narrow, by our tests, and can be under half the real one."]}, "run_times": {"this_property": ["Our DFT code, r²SCAN single point (18 atoms, 36 k-points): 31 s on 4 vCPUs (AMD EPYC).", "Our DFT code, HSE06 single point with band energies (18 atoms, 45 k-points, bands at 5 k-points): 3.4 min on 32 vCPUs (AMD EPYC).", "Our DFT code, r²SCAN single point with band energies (18 atoms, 60 k-points, bands at 4 k-points): 13 s on 16 vCPUs (AMD EPYC).", "Our DFT code, r²SCAN DFPT Γ-point phonons, permittivity and Born charges with their ground state (18 atoms, 80 k-points, further k-points of its own for the field's response): 3.3 min on 16 vCPUs (AMD EPYC).", "pydefect, finite-size charge corrections, 10 runs: 2 to 3 s each on 4 vCPUs, summing to 25 s.", "Its runs, timed or not, include those on the perfect crystal, and any on an element, but not those behind its hull of competing phases."]}}